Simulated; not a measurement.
{"formula": "RuIn3", "space_group": "P4_2/mnm", "property": "quasiparticle band gap", "method": {"name": "G₀W₀ from r²SCAN, without phonons or spin–orbit coupling, but for the values that name the coupling", "program": "dft", "known_error": "In our tests on nine compounds of Fe, Co, Ni, Ru or Pt without moments, whose gaps are under 3 eV, G₀W₀ from r²SCAN missed the measured gap by 0.25 eV on average, and was usually too wide."}, "notes": ["For the gap with spin–orbit coupling, each band edge is moved as the coupling moves it in r²SCAN.", "The DFT code gives the quasiparticle levels, and our own scripts extrapolate them in plane waves and k-points and interpolate them onto a denser mesh of k-points.", "Coordinates of k are in the reciprocal axes of the conventional cell."], "structure": {"cell": {"a": 7.023, "c": 7.298}, "sites": [["Ru", "4f", 0.1561, 0.1561, 0], ["In", "4c", 0, 0.5, 0], ["In", "8j", 0.3449, 0.3449, 0.2636]], "relaxed_in": "r²SCAN", "starting_structure": "a calculated one from the Materials Project"}, "values": {"band_gap_eV": 0.49, "gap_type": "indirect", "valence_top_at": "near k = (0.46, 0.42, 0.5)", "conduction_bottom_at": "near k = (0, 0, 0.4)", "least_direct_gap_eV": 0.9, "least_direct_gap_at": "M", "numerical_error_eV": 0.07, "quasiparticle_weight_at_valence_top": 0.76, "quasiparticle_weight_at_conduction_bottom": 0.75, "gap_between_the_same_states_in_r²SCAN_eV": 0.39, "gap_between_the_same_states_with_bare_exchange_eV": 4.1, "band_gap_with_spin_orbit_eV": 0.49, "least_direct_gap_with_spin_orbit_eV": 0.9}, "ground_state": {"method": "r²SCAN", "program": "dft", "energy_above_hull_meV_per_atom": 0, "band_gap_eV": 0.39, "magnetic_order": "none"}, "notes_on_the_results": {"notes": ["On 32 k-points, with the screening and the empty bands cut off at 100 eV, G₀W₀'s gap is an unconverged 0.44 eV. Extrapolating the mesh, from 16 and 32 points, changes that by 0.00 eV. Extrapolating the basis, by runs with harder PAW files and cutoffs of up to 260 eV on a coarser mesh, and by a remainder that is fitted to higher cutoffs in small cells, changes it by +0.05 eV. An edge lies between the mesh's points, where the correction is interpolated. The numerical error is about ±0.07 eV, mostly from the basis.", "Spin–orbit coupling changes r²SCAN's gap by under 0.02 eV."]}, "run_times": {"this_property": ["G₀W₀@r²SCAN quasiparticle energies with their ground state, 3 runs (16 atoms): from 28 s (16 k-points, 927 bands, 100 eV screening cutoff) to 5.6 min (2 k-points, 3,585 bands, 260 eV screening cutoff) on 16 vCPUs (Intel Xeon), summing to 7.5 min.", "G₀W₀@r²SCAN quasiparticle energies with their ground state, 3 runs (16 atoms, 2 k-points): from 14 s (927 bands, 100 eV screening cutoff) to 62 s (1,890 bands, 165 eV screening cutoff) on 4 vCPUs (AMD EPYC), summing to 1.8 min.", "r²SCAN single point with band energies, 2 runs (16 atoms, 108 k-points): 10 s (bands at 3 k-points) and 11 s (bands at 4 k-points) on 4 vCPUs (AMD EPYC).", "r²SCAN+SOC single point with band energies (16 atoms, 48 k-points, with a search for the band edges over many further k-points): 46 s on 16 vCPUs (Intel Xeon).", "Together these used 2.4 vCPU-hours."]}}